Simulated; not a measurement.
{"formula": "Ta2MoSeS5", "space_group": "Cm", "property": "one free layer's structure and bands, and the energy to peel it off the crystal", "method": {"name": "r²SCAN+rVV10", "program": "dft", "known_error": "Layers with moments or a Hubbard U are all but untested against measurement, and in our tests of r²SCAN+rVV10 on others its exfoliation energies lay within the wide scatter of measurements for three crystals and 35% under the one measurement for a fourth, and of gapless layers only graphene has been compared, whose work function it put 0.3 eV too low."}, "notes": ["The layer is polar, so its work functions are for its lower face and then its upper one, by the heights in its structure.", "The layer's values leave out spin–orbit coupling.", "The free layer keeps the order of spins that it has within the crystal, and no other was tried.", "r²SCAN can give a metal moments that the real one lacks, so the layer's may be false, and so may the bands that it has with them.", "The shortest contact between the crystal's layers is Se–S.", "The layer was relaxed with about 14 Å of vacuum between its images, keeping its symmetry, and wasn't tested for distortions or unstable vibrations. Its cell is converged to about 0.3% by its stress, with any steps made between relaxations in fixed cells.", "The space group and the ground state are the bulk crystal's, as are the sizes of the errors in the later notes, though their warnings about the method hold for the layer too."], "caution": "The crystal's structure or ground state is in some doubt; see the notes after the results.", "values": {"exfoliation_energy_meV_per_Å2": 23.5, "exfoliation_energy_meV_per_atom": 74, "layer_band_gap_eV": 0.0, "layer_states_at_fermi_level_per_eV_per_atom": 0.42, "layer_work_function_eV": [5.94, 6.07], "layer_step_in_vacuum_level_eV": 0.14, "layer_magnetic_order": "antiferromagnetic", "layer_thickness_between_outermost_nuclei_Å": 3.27, "layer_strain_when_freed_percent": 0.0, "layer_spacing_in_the_crystal_Å": 6.18, "shortest_contact_between_layers_Å": 3.5}, "structure": {"free_layer": {"layer_group_in_its_standard_setting": "cm11", "cell": {"a": 5.727, "b": 9.894, "gamma": 90.0}, "columns": ["element", "x", "y", "height_Å", "moment_within_its_sphere_μB"], "atoms": [["Ta", 0.4966, 0.332, 0.088, 0.03], ["Ta", 0.4966, 0.6681, 0.088, 0.03], ["Ta", 0.9966, 0.1681, 0.088, -0.03], ["Ta", 0.9966, 0.8319, 0.088, -0.03], ["Mo", 0.002, 0.5, 0.077, 0.42], ["Mo", 0.502, 0.0, 0.077, -0.42], ["Se", 0.1702, 0.0, -1.633, -0.01], ["Se", 0.6702, 0.5, -1.633, 0.01], ["S", 0.1636, 0.3351, -1.457, 0.0], ["S", 0.1636, 0.6649, -1.457, 0.0], ["S", 0.6636, 0.1649, -1.457, 0.0], ["S", 0.6636, 0.8351, -1.457, 0.0], ["S", 0.1699, 0.0, 1.586, -0.01], ["S", 0.6699, 0.5, 1.586, 0.01], ["S", 0.1627, 0.3354, 1.633, 0.0], ["S", 0.1627, 0.6646, 1.633, 0.0], ["S", 0.6627, 0.1646, 1.633, 0.0], ["S", 0.6627, 0.8354, 1.633, 0.0]], "relaxed_in": "r²SCAN+rVV10"}, "bulk_crystal": {"cell": {"a": 5.727, "b": 9.894, "c": 6.461, "beta": 107.04}, "sites": [["Ta", "4b", 0, 0.1681, 0], ["Mo", "2a", 0.4945, 0, 0.0013], ["Se", "2a", 0.9175, 0, 0.2773], ["S", "2a", 0.7462, 0, 0.7574], ["S", "4b", 0.2513, 0.1649, 0.7503], ["S", "4b", 0.4159, 0.1648, 0.2508]], "relaxed_in": "r²SCAN+rVV10", "starting_structure": "a calculated one, made by putting other elements into a structure from the Materials Project or the Crystallography Open Database and relaxing it with the learned potential PET-OMat"}}, "ground_state": {"method": "r²SCAN+rVV10", "program": "dft", "energy_above_hull_meV_per_atom": 18, "magnetic_order": "antiferromagnetic"}, "notes_on_the_results": {"notes": ["The cell given is the layer's magnetic one, with 2 times the area of its chemical cell.", "The remaining notes are on the crystal's structure and ground state.", "The crystal's relaxation moved far from the starting structure.", "Only some starts reach its moments, and DFT often gives such a metal moments that the real one lacks, so this one's may not be real.", "Spin–orbit coupling takes the ground state's density of states at the Fermi level from 0.44 to 0.58 per eV per atom.", "Spin–orbit coupling takes the ground state's largest spin moment from 0.37 to 0.13 μB."]}, "run_times": {"this_property": ["r²SCAN+rVV10 single point, 9 runs (18 atoms, spin-polarised): from 30 s (60 k-points, cell with vacuum) to 5.5 min (660 k-points) on 16 vCPUs (AMD EPYC), summing to 27 min.", "r²SCAN+rVV10 relaxation in a fixed cell, 3 runs (18 atoms, 60 k-points, spin-polarised, cell with vacuum): from 47 s (5 steps) to 1.9 min (6 steps) on 16 vCPUs (AMD EPYC), summing to 4.0 min.", "r²SCAN+rVV10 single point with band energies (18 atoms, 60 k-points, bands at 103 k-points, spin-polarised, cell with vacuum): 2.1 min on 16 vCPUs (AMD EPYC).", "Together these used 8.7 vCPU-hours."]}}